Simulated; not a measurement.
{"formula": "CuC3NH4I", "space_group": "P-1", "property": "infrared spectrum", "method": {"name": "r²SCAN+rVV10, from the harmonic vibrations at Γ and the Born charges, with the response to a field in r²SCAN", "program": "dft", "known_error": "In our tests of r²SCAN on 200 measured infrared and Raman lines of 41 crystals, half of the frequencies were within 1.6% and nine in ten within 7%, soft ones worst, but no intensity was compared with a measurement."}, "notes": ["By symmetry, the optical modes are 30Ag, seen in Raman spectra alone; and 27Au, seen in infrared spectra alone.", "Only a few kinds of bond are examined in naming a mode's motion, so it may also stretch others.", "The lines are at their harmonic, transverse frequencies. Stability away from Γ wasn't calculated. Intensities are areas, averaged over directions and for a mole of the formula as it's written. A relative one has the largest as 100, and is null where symmetry forbids the line. Only the main shares of the kinetic energy are given.", "Harmonic stretches of bonds to H lie several per cent above the real ones.", "The values leave out spin–orbit coupling.", "The remaining notes are on the crystal's structure and ground state.", "Another structure of this formula may hold other molecules, as an isomer does, and then isn't a form of the same compound.", "r²SCAN binds monovalent Cu in halides too weakly against divalent Cu and the metal, by 0.3 to 0.5 eV for each Cu atom in our tests against measurement. So it makes the real CuCl, CuBr and CuI unstable, and halides with less Cu too stable.", "r²SCAN+rVV10 puts Cu's and Ag's filled d levels too high, so such a compound's gap is typically 0.6 to 1.1 eV too narrow, and can close."], "caution": "Some of these results are doubtful; see the notes after them.", "structure": {"cell": {"a": 4.204, "b": 7.983, "c": 8.173, "alpha": 111.43, "beta": 102.87, "gamma": 93.07}, "sites": [["N", "2i", 0.1155, 0.1502, 0.1651], ["H", "2i", 0.1502, -0.0078, 0.7299], ["H", "2i", 0.2705, 0.4176, 0.032], ["H", "2i", 0.3819, 0.6455, 0.8532], ["H", "2i", 0.5077, 0.2731, 0.9037], ["Cu", "2i", 0.2769, 0.3587, 0.404], ["C", "2i", 0.0817, 0.9958, 0.8513], ["C", "2i", 0.1998, 0.1461, 0.0137], ["C", "2i", 0.4131, 0.3055, 0.0239], ["I", "2i", 0.1716, 0.6832, 0.407]], "relaxed_in": "r²SCAN+rVV10", "starting_structure": "a measured one from the Crystallography Open Database"}, "values": {"infrared_active_lines": 27, "strongest_line_cm-1": 1512, "its_intensity_km_per_mol": 146, "total_intensity_km_per_mol": 657, "highest_polar_longitudinal_frequency_cm-1": 3161, "lines": [{"frequency_cm-1": 41, "symmetry": "Ag", "relative_intensity": null, "raman_active": true, "kinetic_energy": "I 66%, Cu 28%"}, {"frequency_cm-1": 63, "symmetry": "Ag", "relative_intensity": null, "raman_active": true, "kinetic_energy": "I 52%, Cu 38%"}, {"frequency_cm-1": 77, "symmetry": "Au", "relative_intensity": 13, "raman_active": false, "kinetic_energy": "I 39%, Cu 35%, C 18%"}, {"frequency_cm-1": 84, "symmetry": "Ag", "relative_intensity": null, "raman_active": true, "kinetic_energy": "Cu 48%, I 44%"}, {"frequency_cm-1": 86, "symmetry": "Au", "relative_intensity": 0, "raman_active": false, "kinetic_energy": "C 49%, I 20%", "motion": "shifts C₆H₈N₂ groups"}, {"frequency_cm-1": 102, "symmetry": "Au", "relative_intensity": 4, "raman_active": false, "kinetic_energy": "Cu 38%, I 38%, C 16%"}, {"frequency_cm-1": 105, "symmetry": "Ag", "relative_intensity": null, "raman_active": true, "kinetic_energy": "I 57%, C 28%"}, {"frequency_cm-1": 115, "symmetry": "Ag", "relative_intensity": null, "raman_active": true, "kinetic_energy": "C 40%, I 36%"}, {"frequency_cm-1": 120, "symmetry": "Au", "relative_intensity": 4, "raman_active": false, "kinetic_energy": "Cu 40%, C 33%"}, {"frequency_cm-1": 124, "symmetry": "Ag", "relative_intensity": null, "raman_active": true, "kinetic_energy": "Cu 69%, I 29%"}, {"frequency_cm-1": 154, "symmetry": "Au", "relative_intensity": 15, "raman_active": false, "kinetic_energy": "Cu 64%, I 34%"}, {"frequency_cm-1": 164, "symmetry": "Ag", "relative_intensity": null, "raman_active": true, "kinetic_energy": "C 39%, N 36%, H 17%", "motion": "turns C₆H₈N₂ groups"}, {"frequency_cm-1": 173, "symmetry": "Ag", "relative_intensity": null, "raman_active": true, "kinetic_energy": "C 54%, H 19%, Cu 16%", "motion": "turns C₆H₈N₂ groups"}, {"frequency_cm-1": 182, "symmetry": "Ag", "relative_intensity": null, "raman_active": true, "kinetic_energy": "Cu 76%"}, {"frequency_cm-1": 187, "symmetry": "Au", "relative_intensity": 1, "raman_active": false, "kinetic_energy": "C 61%, H 29%", "motion": "bends C₆H₈N₂ groups"}, {"frequency_cm-1": 205, "symmetry": "Au", "relative_intensity": 3, "raman_active": false, "kinetic_energy": "H 96%", "motion": "bends C₆H₈N₂ groups"}, {"frequency_cm-1": 216, "symmetry": "Ag", "relative_intensity": null, "raman_active": true, "kinetic_energy": "H 89%", "motion": "bends C₆H₈N₂ groups"}, {"frequency_cm-1": 230, "symmetry": "Au", "relative_intensity": 1, "raman_active": false, "kinetic_energy": "C 48%, Cu 30%", "motion": "shifts C₆H₈N₂ groups"}, {"frequency_cm-1": 346, "symmetry": "Au", "relative_intensity": 0, "raman_active": false, "kinetic_energy": "C 53%, H 30%", "motion": "bends C₆H₈N₂ groups"}, {"frequency_cm-1": 359, "symmetry": "Ag", "relative_intensity": null, "raman_active": true, "kinetic_energy": "C 54%, H 24%, N 22%", "motion": "bends C₆H₈N₂ groups"}, {"frequency_cm-1": 443, "symmetry": "Au", "relative_intensity": 22, "raman_active": false, "kinetic_energy": "C 38%, N 37%, H 25%", "motion": "bends C₆H₈N₂ groups"}, {"frequency_cm-1": 451, "symmetry": "Ag", "relative_intensity": null, "raman_active": true, "kinetic_energy": "C 47%, H 29%, N 24%", "motion": "bends C₆H₈N₂ groups"}, {"frequency_cm-1": 524, "symmetry": "Ag", "relative_intensity": null, "raman_active": true, "kinetic_energy": "C 83%", "motion": "bends C₆H₈N₂ groups"}, {"frequency_cm-1": 532, "symmetry": "Au", "relative_intensity": 3, "raman_active": false, "kinetic_energy": "C 50%, N 31%, H 19%", "motion": "bends C₆H₈N₂ groups"}, {"frequency_cm-1": 698, "symmetry": "Ag", "relative_intensity": null, "raman_active": true, "kinetic_energy": "N 53%, C 43%", "motion": "bends C₆H₈N₂ groups"}, {"frequency_cm-1": 753, "symmetry": "Ag", "relative_intensity": null, "raman_active": true, "kinetic_energy": "C 47%, N 32%, H 20%", "motion": "bends C₆H₈N₂ groups"}, {"frequency_cm-1": 768, "symmetry": "Au", "relative_intensity": 2, "raman_active": false, "kinetic_energy": "C 61%, N 22%, H 16%", "motion": "bends C₆H₈N₂ groups"}, {"frequency_cm-1": 888, "symmetry": "Ag", "relative_intensity": null, "raman_active": true, "kinetic_energy": "C 56%, N 36%", "motion": "stretches C–C symmetrically"}, {"frequency_cm-1": 894, "symmetry": "Au", "relative_intensity": 7, "raman_active": false, "kinetic_energy": "H 74%, C 26%", "motion": "bends C₆H₈N₂ groups"}, {"frequency_cm-1": 937, "symmetry": "Ag", "relative_intensity": null, "raman_active": true, "kinetic_energy": "H 77%, C 23%", "motion": "bends C₆H₈N₂ groups"}, {"frequency_cm-1": 994, "symmetry": "Au", "relative_intensity": 4, "raman_active": false, "kinetic_energy": "H 63%, C 29%", "motion": "bends C₆H₈N₂ groups"}, {"frequency_cm-1": 1030, "symmetry": "Ag", "relative_intensity": null, "raman_active": true, "kinetic_energy": "H 69%, C 28%", "motion": "bends C₆H₈N₂ groups"}, {"frequency_cm-1": 1048, "symmetry": "Ag", "relative_intensity": null, "raman_active": true, "kinetic_energy": "H 60%, C 39%", "motion": "bends C₆H₈N₂ groups"}, {"frequency_cm-1": 1055, "symmetry": "Au", "relative_intensity": 22, "raman_active": false, "kinetic_energy": "H 60%, C 38%", "motion": "bends C₆H₈N₂ groups"}, {"frequency_cm-1": 1083, "symmetry": "Au", "relative_intensity": 9, "raman_active": false, "kinetic_energy": "N 44%, C 30%, H 26%", "motion": "bends C₆H₈N₂ groups"}, {"frequency_cm-1": 1250, "symmetry": "Au", "relative_intensity": 13, "raman_active": false, "kinetic_energy": "C 52%, N 41%", "motion": "stretches C–N antisymmetrically"}, {"frequency_cm-1": 1258, "symmetry": "Ag", "relative_intensity": null, "raman_active": true, "kinetic_energy": "C 76%"}, {"frequency_cm-1": 1276, "symmetry": "Au", "relative_intensity": 3, "raman_active": false, "kinetic_energy": "C 58%, H 41%", "motion": "bends C₆H₈N₂ groups"}, {"frequency_cm-1": 1325, "symmetry": "Ag", "relative_intensity": null, "raman_active": true, "kinetic_energy": "H 78%", "motion": "bends C₆H₈N₂ groups"}, {"frequency_cm-1": 1353, "symmetry": "Au", "relative_intensity": 29, "raman_active": false, "kinetic_energy": "C 56%, H 26%, N 17%"}, {"frequency_cm-1": 1393, "symmetry": "Au", "relative_intensity": 16, "raman_active": false, "kinetic_energy": "H 76%, C 23%", "motion": "bends C₆H₈N₂ groups"}, {"frequency_cm-1": 1402, "symmetry": "Ag", "relative_intensity": null, "raman_active": true, "kinetic_energy": "H 79%, C 20%", "motion": "bends C₆H₈N₂ groups"}, {"frequency_cm-1": 1439, "symmetry": "Ag", "relative_intensity": null, "raman_active": true, "kinetic_energy": "H 89%", "motion": "bends C₆H₈N₂ groups"}, {"frequency_cm-1": 1454, "symmetry": "Au", "relative_intensity": 56, "raman_active": false, "kinetic_energy": "H 96%", "motion": "bends C₆H₈N₂ groups"}, {"frequency_cm-1": 1462, "symmetry": "Ag", "relative_intensity": null, "raman_active": true, "kinetic_energy": "H 94%", "motion": "bends C₆H₈N₂ groups"}, {"frequency_cm-1": 1478, "symmetry": "Au", "relative_intensity": 93, "raman_active": false, "kinetic_energy": "H 84%", "motion": "bends C₆H₈N₂ groups"}, {"frequency_cm-1": 1512, "symmetry": "Au", "relative_intensity": 100, "raman_active": false, "kinetic_energy": "C 61%, H 32%"}, {"frequency_cm-1": 1515, "symmetry": "Ag", "relative_intensity": null, "raman_active": true, "kinetic_energy": "C 54%, N 39%", "motion": "stretches C–N antisymmetrically"}, {"frequency_cm-1": 1621, "symmetry": "Ag", "relative_intensity": null, "raman_active": true, "kinetic_energy": "C 79%"}, {"frequency_cm-1": 3008, "symmetry": "Au", "relative_intensity": 6, "raman_active": false, "kinetic_energy": "H 97%", "motion": "stretches C–H symmetrically"}, {"frequency_cm-1": 3008, "symmetry": "Ag", "relative_intensity": null, "raman_active": true, "kinetic_energy": "H 97%", "motion": "stretches C–H symmetrically"}, {"frequency_cm-1": 3075, "symmetry": "Au", "relative_intensity": 1, "raman_active": false, "kinetic_energy": "H 91%", "motion": "stretches C–H antisymmetrically"}, {"frequency_cm-1": 3076, "symmetry": "Ag", "relative_intensity": null, "raman_active": true, "kinetic_energy": "H 91%", "motion": "stretches C–H antisymmetrically"}, {"frequency_cm-1": 3104, "symmetry": "Ag", "relative_intensity": null, "raman_active": true, "kinetic_energy": "H 91%", "motion": "stretches C–H antisymmetrically"}, {"frequency_cm-1": 3105, "symmetry": "Au", "relative_intensity": 2, "raman_active": false, "kinetic_energy": "H 91%", "motion": "stretches C–H antisymmetrically"}, {"frequency_cm-1": 3161, "symmetry": "Au", "relative_intensity": 19, "raman_active": false, "kinetic_energy": "H 92%", "motion": "stretches C–H"}, {"frequency_cm-1": 3163, "symmetry": "Ag", "relative_intensity": null, "raman_active": true, "kinetic_energy": "H 92%", "motion": "stretches C–H"}]}, "ground_state": {"method": "r²SCAN+rVV10", "program": "dft", "energy_above_hull_meV_per_atom": 189, "magnetic_order": "none"}, "notes_on_the_results": {"notes": ["The second strongest line, at 1478 cm⁻¹, is 93% as strong as the strongest, so a small error could make them change places.", "The Born charges, as means over directions and each element's atoms, are −0.16 for N, 0.10 for H, 0.69 for Cu, −0.01 for C and −0.89 for I. A line's dipole needn't follow from the mean Born charges, since their principal values run from −0.55 to 0.27 for N, from 0.08 to 1.19 for Cu, from −0.60 to 1.12 for C and from −1.16 to −0.53 for I.", "The remaining notes are on the crystal's structure and ground state.", "Its volume ends 6% smaller than in the measured structure from which it began. The calculation leaves out thermal and zero-point expansion.", "Another structure of this formula, a measured one (COD 7217320) in space group Pcca, lies 5 meV per atom below the crystal."]}, "run_times": {"this_property": ["r²SCAN+rVV10 finite-difference Γ-point phonons with their ground state (20 atoms, 112 k-points): 4.6 min on 16 vCPUs (AMD EPYC).", "r²SCAN DFPT permittivity and Born charges with their ground state (20 atoms, 112 k-points, further k-points of its own for the field's response): 46 s on 16 vCPUs (Intel Xeon).", "Together these used 86 vCPU-minutes."]}}